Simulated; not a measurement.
{"formula": "CsHoS2", "space_group": "R-3m", "property": "lattice thermal conductivity", "of": {"temperature_K": 600}, "method": {"name": "the phonons' Boltzmann equation with three-phonon, four-phonon and isotope scattering, and wave-like tunnelling between branches, on forces from r²SCAN+rVV10", "program": "Our DFT code, phono3py 4.13 and FourPhonon 1.3, with our own scripts for the force constants", "known_error": "In our test of r²SCAN near 300 K on 44 crystals that are bonded in three dimensions, it lay typically 13% above single crystals' measured values and 50% above polycrystals', and one in ten was off by a factor of 2."}, "notes": ["The crystal is taken as perfectly ordered, and any mixing of its elements on one kind of site, as in a solid solution, would usually lower the conductivity, and greatly if their masses differ widely.", "The conductivity is a mean over directions, for the perfect lattice as it is at 0 K, whether or not that survives to this temperature.", "The force constants were fitted to the forces in 108 randomly displaced supercells, with Born charges found by perturbation theory in our DFT code with r²SCAN.", "The strongest bonds set the cubic forces' share, which says little of a loosely held atom.", "The carriers' medians are weighted by the heat that each mode carries, and that of the free path needn't be the product of the other two. These medians follow whichever modes still carry the heat, so more scattering can raise them.", "Branches are counted from the lowest at each wavevector.", "The phonons' mesh has 3,969 wavevectors, and a listed mode's share of the heat is that of all its equivalent wavevectors together. The modes nearest Γ also stand for the longer waves that the mesh misses, so their shares, and those of the lowest frequencies, depend on the mesh. The four-phonon rates are sampled at random, so the lifetime and share of a mode that is scattered mostly that way can be far off.", "Tunnelling between branches is in the conductivity, and is left out of the shares of the heat and of the medians.", "The grains' walls are taken to scatter every phonon. The values by axis within one grain have the bulk crystal's tunnelling.", "The 4f levels of Ho, which scatter phonons and hold heat in a real crystal, are left out.", "Wavevectors q are in the reciprocal axes of the conventional cell.", "Our tests of these vibrations against measurement had no crystal with a partly filled 4f shell in the core.", "The remaining notes are on the crystal's structure and ground state.", "Ho is calculated as trivalent, with its 4f electrons held in the core, so their moment and levels are left out. Its PAW file is pslibrary's, regenerated with an added f projector that was set by agreement with VASP.", "The gap in r²SCAN+rVV10 is usually too narrow, but the 4f levels that are left out, above all Pr's and Tb's, can really lie inside a wide gap, and make the real one narrower still."], "caution": "Some of these results are doubtful; see the notes after them.", "values": {"conductivity_W_per_m_K": 1.8, "conductivity_by_axis_W_per_m_K": {"a": 2.1, "b": 2.1, "c": 1.4}, "isotopically_pure_conductivity_W_per_m_K": 1.8, "conductivity_in_100_nm_grains_W_per_m_K": 1.5, "conductivity_by_axis_within_one_100_nm_grain_W_per_m_K": {"a": 1.7, "b": 1.7, "c": 1.0}, "frequency_below_which_heat_is_carried_in_100_nm_grains_cm-1": {"50%": 56, "90%": 114}, "percent_of_heat_by_the_lowest_three_branches_in_100_nm_grains": 58, "lattice_thermal_diffusivity_mm2_per_s": 1.3, "isochoric_heat_capacity_MJ_per_m3_K": 1.45, "heat_carriers": {"median_free_path_nm": 13, "median_speed_km_per_s": 2.0, "median_lifetime_ps": 5.6, "percent_of_heat_capacity_that_carries_half_the_heat": 2.3}, "frequency_below_which_heat_is_carried_cm-1": {"50%": 48, "90%": 109}, "percent_of_heat_by_frequency_cm-1": {"0 to 20": 16, "20 to 40": 25, "40 to 60": 22, "60 to 80": 13, "80 to 100": 11, "100 to 120": 7, "120 to 140": 1, "140 to 160": 0, "160 to 180": 0, "180 to 200": 1, "over 200": 5}, "percent_of_heat_by_branch": {"1": 25, "2": 21, "3": 20, "4": 5, "5": 18, "6": 7, "7 to 12": 5}, "modes_that_carry_the_most_heat": [{"branch": 3, "at": "q = (1/21, 0, 0)", "equivalent_wavevectors": 6, "frequency_cm-1": 19, "speed_km_per_s": 4.2, "lifetime_ps": 35, "percent_of_heat": 3.5}, {"branch": 1, "at": "q = (0, 1/21, 1/3)", "equivalent_wavevectors": 6, "frequency_cm-1": 16, "speed_km_per_s": 2.6, "lifetime_ps": 71, "percent_of_heat": 2.4}, {"branch": 2, "at": "q = (1/21, 0, 1/3)", "equivalent_wavevectors": 6, "frequency_cm-1": 16, "speed_km_per_s": 2.5, "lifetime_ps": 69, "percent_of_heat": 2.3}, {"branch": 3, "at": "q = (0, 0, 1/3)", "equivalent_wavevectors": 2, "frequency_cm-1": 20, "speed_km_per_s": 4.2, "lifetime_ps": 52, "percent_of_heat": 2.1}, {"branch": 2, "at": "q = (1/21, 0, 0)", "equivalent_wavevectors": 6, "frequency_cm-1": 11, "speed_km_per_s": 2.5, "lifetime_ps": 42, "percent_of_heat": 1.6}, {"branch": 1, "at": "q = (1/21, 0, 1/3)", "equivalent_wavevectors": 6, "frequency_cm-1": 13, "speed_km_per_s": 1.9, "lifetime_ps": 74, "percent_of_heat": 1.4}, {"branch": 3, "at": "q = (0, 1/21, 1/3)", "equivalent_wavevectors": 6, "frequency_cm-1": 25, "speed_km_per_s": 3.8, "lifetime_ps": 18, "percent_of_heat": 1.4}, {"branch": 1, "at": "q = (1/21, 1/21, 1/3)", "equivalent_wavevectors": 12, "frequency_cm-1": 21, "speed_km_per_s": 2.5, "lifetime_ps": 21, "percent_of_heat": 1.1}], "heat_capacity_weighted_anharmonic_linewidth_percent_of_frequency": 4.0, "cubic_forces_at_classical_thermal_displacements_percent_of_harmonic": 29, "four_phonon_percent_of_heat_carrying_phonons_scattering": 20, "tunnelling_percent_of_conductivity": 5}, "structure": {"cell": {"a": 4.032, "c": 24.042}, "sites": [["Cs", "3a", 0, 0, 0], ["Ho", "3b", 0, 0, 0.5], ["S", "6c", 0, 0, 0.2274]], "relaxed_in": "r²SCAN+rVV10", "starting_structure": "a calculated one from the Materials Project"}, "ground_state": {"method": "r²SCAN+rVV10", "program": "our DFT code", "energy_above_hull_meV_per_atom": 0, "magnetic_order_without_4f_moments": "none"}, "notes_on_the_results": {"notes": ["The conductivity would be 38% higher without four-phonon scattering, and 4% lower in the relaxation-time approximation.", "Our own correction for the longest sound waves, which phono3py's mesh samples poorly, gives 7% of the conductivity.", "Tunnelling isn't calculated again for the mean values without four-phonon scattering, with one isotope of each element and in grains, but is held at 0.10 W/(m K).", "By the fitted force constants, the lowest optical mode at Γ is 59 cm⁻¹, moving the atoms mostly perpendicular to c, with 62% of its kinetic energy on Cs and 33% on Ho; and the lowest mode of the waves that double the cell, at q = (0, 0, 3/2), is 38 cm⁻¹, moving the atoms mostly perpendicular to c, with 79% of its kinetic energy on Ho and 21% on S. Under 40 cm⁻¹ the fit can be off by tens of cm⁻¹, and can hide a weak instability.", "A separate calculation of its harmonic spectrum, by frozen waves, found no imaginary mode at its own wavevectors."]}, "run_times": {"this_property": ["Drawing of randomly displaced supercells: 1 s on 4 vCPUs (AMD EPYC).", "Our DFT code, r²SCAN+rVV10 single point, 46 runs: from 6 s (24 atoms, 12 k-points) to 24 s (28 atoms, 12 k-points) on 16 vCPUs, summing to 9.9 min.", "Our DFT code, r²SCAN+rVV10 single point, 66 runs: from 11 s (16 atoms, 2×2×2 k-mesh) to 30 s (28 atoms, 8 k-points) on 4 vCPUs (AMD EPYC), summing to 20 min.", "Our DFT code, r²SCAN DFPT permittivity and Born charges with their ground state (4 atoms, 100 k-points, 240-point k-mesh for the field's response in a reduced basis, 1,400-point k-mesh for the sum of the electric susceptibility): 1.8 min on 4 vCPUs (AMD EPYC).", "phono3py and FourPhonon, phonon Boltzmann transport with three-phonon scattering and randomly sampled four-phonon processes, after a fit of force constants to given forces (4 atoms, 3,969 three-phonon q-points): 3.9 min on 16 vCPUs (Intel Xeon).", "Together these used 5.1 vCPU-hours."]}}